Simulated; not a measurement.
{"formula": "CsHfS3", "space_group": "C2/c", "property": "electric field gradients and quadrupole couplings", "method": {"name": "r²SCAN+rVV10", "program": "dft", "known_error": "In our tests on 74 crystals, 83 quadrupole couplings of various elements lay typically 10% from the measured ones, and within 25% four times in five, though small ones can be far off."}, "notes": ["The gradients are for atoms at rest. Vzz is the tensor's principal value of largest size. A coupling is the size of eQVzz/h, for the isotope's tabulated quadrupole moment Q (Stone, IAEA, INDC(NDS)-0833, 2021). A site's number counts its element's sites in the structure's order.", "Spin–orbit coupling is left out, which can move the gradients at and beside Hf. In our tests it moved some heavy elements' by next to nothing, and Bi's in Bi₂Se₃ by over half.", "The remaining notes are on the crystal's structure and ground state.", "The gap in r²SCAN+rVV10 is typically 20 to 30% too narrow, by our tests."], "caution": "Some of these results are doubtful; see the notes after them.", "structure": {"cell": {"a": 12.811, "b": 14.227, "c": 6.454, "beta": 92.48}, "sites": [["Cs", "8f", 0.1626, 0.0912, 0.3597], ["Hf", "4e", 0, 0.4263, 0.25], ["Hf", "4e", 0, 0.687, 0.25], ["S", "8f", 0.0693, 0.1485, 0.8442], ["S", "8f", 0.1138, 0.4329, 0.9339], ["S", "8f", 0.1134, 0.3185, 0.4413]], "relaxed_in": "r²SCAN+rVV10", "starting_structure": "a calculated one from the Alexandria database"}, "values": {"sites": {"Cs": {"Vzz_1e21_V_per_m2": 4.11, "asymmetry": 0.54, "isotope": "133Cs", "quadrupole_coupling_size_MHz": 0.341, "highest_NQR_line_MHz": 0.071}, "Hf1": {"Vzz_1e21_V_per_m2": -9.19, "asymmetry": 0.48, "isotope": "177Hf", "quadrupole_coupling_size_MHz": 749, "highest_NQR_line_MHz": 157}, "Hf2": {"Vzz_1e21_V_per_m2": -9.75, "asymmetry": 0.94, "isotope": "177Hf", "quadrupole_coupling_size_MHz": 795, "highest_NQR_line_MHz": 154}, "S1": {"Vzz_1e21_V_per_m2": 26.8, "asymmetry": 0.32, "Vzz_axis": "towards a neighbouring S", "isotope": "33S", "quadrupole_coupling_size_MHz": 45.0, "highest_NQR_line_MHz": 22.9}, "S2": {"Vzz_1e21_V_per_m2": 2.43, "asymmetry": 0.46, "Vzz_axis": "at 77° to its shortest bond (to Hf)", "isotope": "33S", "quadrupole_coupling_size_MHz": 4.07, "highest_NQR_line_MHz": 2.1}, "S3": {"Vzz_1e21_V_per_m2": 1.58, "asymmetry": 0.56, "Vzz_axis": "towards a neighbouring Hf", "isotope": "33S", "quadrupole_coupling_size_MHz": 2.65, "highest_NQR_line_MHz": 1.39}}}, "ground_state": {"method": "r²SCAN+rVV10", "program": "dft", "energy_above_hull_meV_per_atom": 19, "magnetic_order": "none"}, "notes_on_the_results": {"notes": ["By Löwdin's projections, S1's p orbital along the axis of Vzz holds 1.03 electrons, and the two across it 1.69 each on average; S2's p orbital along the axis of Vzz holds 1.55 electrons, and the two across it 1.57 each on average; S3's p orbital along the axis of Vzz holds 1.54 electrons, and the two across it 1.56 each on average. These counts move charge from anions to cations, so they compare only between sites with like neighbours, and to about 0.03 electron. In our tests such counts followed large changes of a gradient, but not always those of about 10%.", "Where the asymmetry is near 1, Vzz's sign and axis say little."]}, "run_times": {"this_property": ["r²SCAN+rVV10 single point with electric field gradients (20 atoms, 72 k-points): 20 s on 16 vCPUs (Intel Xeon).", "r²SCAN+rVV10 single point (20 atoms, 72 k-points): 30 s on 16 vCPUs (Intel Xeon).", "Together these used 13 vCPU-minutes."]}}